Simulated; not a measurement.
{"property": "binding energies and charge levels of a defect pair", "host": "wurtzite ZnO", "formula": "ZnO", "space_group": "P6_3mc", "defect": "N on a site of O next to a vacancy of O", "symbol": "N_O–v_O", "method": "The defects' values and the gaps are calculated by DFT, and not measured. The main ones are the hybrid HSE06's, with PBE0's and r²SCAN's beside them where those were obtained. The program is the DFT code, a plane-wave PAW code, at 420 eV, with one mean-value k-point in each supercell. In every functional the cell is held at r²SCAN's lattice, and the host's sites and the distances between them are r²SCAN's. At each charge r²SCAN relaxed many starts in the small cell (sites, bonds made or broken, spins and random moves), and the best of those in the main cell. HSE06 then relaxed the best few at the charges that might be stable, with further starts where a carrier might settle on one atom. PBE0, whose gap is wider, relaxed HSE06's lowest states again. Charged cells have Kumagai and Oba's correction (Phys. Rev. B 89, 195205), by our own code, with the static permittivity. Band edges are the perfect crystal's in the same functional, a hybrid's from a coarse mesh plus r²SCAN's change to a fine one, and they aren't shifted to the measured gap. As a check of the size, r²SCAN's lowest structures were relaxed again in the large cell. There is no spin–orbit coupling, dispersion term or vibrational energy. Each run's spin is collinear and fixed. Open shells with no net spin were tried only on dangling bonds in a covalent crystal, or where some moments had turned over by themselves. Holes on separate anions were mostly tried only with parallel spins, so their net spin is undecided.", "known_error": "Against 60 measured levels of pairs, most of them in Si and none a deep one in an oxide, this method's HSE06 missed by 0.09 eV on average and by at most 0.42, so close levels or spins may be in the wrong order, and 14 of the 60 came out metastable or at or beyond a band's edge. Against 18 measured binding energies HSE06 missed by 0.21 eV on average and by at most 0.74, nearly always binding too strongly. Other functionals' values weren't checked against measurements. Levels in wide-gap oxides and nitrides are probably less sure, since they move with the share of exact exchange. The large cell moved about 95% of r²SCAN's levels and bindings by 0.09 eV or less, though it tends to move a layered host's further. Searching 61 defects again, with three times the random moves, found a lower state in HSE06 for 5 of them, by 0.2 to 0.5 eV, and at 7 of 183 stable charges.", "definitions": "The two parts are nearest neighbours of their kinds of site, and an interstitial lies beside its partner or on an atom beside it. A binding energy is the separate parts' energy less the pair's, so it's positive where they attract. At a fixed charge the parts share it in the cheapest way that their counted states allow, which may leave a hole (h⁺) or an electron (e⁻) to the crystal. At a given Fermi level each has its own stable charge, and electrons come and go at that level. A neutral defect is the lowest of its neutral state and its charged ones with their carriers given to the crystal, at the band's edge or self-trapped. Each charge has the lowest sites, shape and spin that were found for it, so a level may join states on unlike sites. Levels are thermodynamic. Stable charges, structures and unlabelled values are HSE06's. A level at or just beyond an edge is of a localised state, and may lie inside the real gap, above all where HSE06's is too narrow. Another functional's values are for the same charges, from its own valence band, and may lie outside its own gap. They're left out where no such state was obtained in it, or its lowest isn't counted. A state isn't counted if a carrier has over 30% of its weight spread on the far half of the atoms, so shallow, hydrogen-like levels are missing, and such a donor or acceptor shows as charged across the gap. Nor is one in which the host breaks down at an extreme charge, by joining its anions with more holes than the parts bring or by further atoms leaving their sites, though most that have a milder charge's shape do count, as do most pairs with v_O at +2. Such states weren't searched in full. A state's energy is its cell's less the perfect cell's, with its electrons exchanged at the valence band's top and no reservoir for its atoms. Its nearest atoms are in Å from its middle. An atom's moment is the spin in its share of the cell, which can be a neighbour's dangling bond's. A small v is a vacancy.", "notes_with_values_in_HSE06_unless_they_name_another_method": ["Some of these results are doubtful; see the notes after them."], "band_gap_eV": {"HSE06": 2.53, "PBE0": 3.21, "r2SCAN": 1.24}, "binding_energies": {"at_fixed_charge": [{"reaction": "N_O(0) + v_O(+2) → N_O–v_O(+2)", "binding_eV": {"HSE06": 0.24, "PBE0": 0.24, "r2SCAN": 0.26, "r2SCAN_in_the_large_cell": 0.28}}, {"reaction": "N_O(-1) + v_O(+2) → N_O–v_O(+1)", "binding_eV": {"HSE06": 1.09, "PBE0": 1.09, "r2SCAN": 1.04, "r2SCAN_in_the_large_cell": 1.04}}, {"reaction": "N_O(-1) + v_O(0) → N_O–v_O(-1)", "binding_eV": {"HSE06": 0.1, "PBE0": 0.09, "r2SCAN": 0.09, "r2SCAN_in_the_large_cell": 0.07}}], "by_fermi_level_in_HSE06": [{"fermi_level": "the valence band's top", "reaction": "N_O(+3) + v_O(+2) + 3 e⁻ → N_O–v_O(+2)", "binding_eV": {"HSE06": -1.24}}, {"fermi_level": "mid-gap", "reaction": "N_O(0) + v_O(+2) + e⁻ → N_O–v_O(+1)", "binding_eV": {"HSE06": 0.96}}, {"fermi_level": "the conduction band's bottom", "reaction": "N_O(-1) + v_O(0) → N_O–v_O(-1)", "binding_eV": {"HSE06": 0.1}}], "between_neutral_defects_in_HSE06": {"binding_eV": {"HSE06": 0.63}, "with_their_carriers_in_the_crystal": []}, "further_apart_in_r2SCAN": {"charge": 1, "about": "Some pairings beyond nearest neighbours, on the nearest pair's kinds of site, each relaxed once at its spin, with no search. A negative energy means that it's bound more strongly.", "pairings": [{"sites_apart_Å": 4.56, "energy_above_the_nearest_pair_eV": {"r2SCAN": 0.31}}, {"sites_apart_Å": 4.56, "energy_above_the_nearest_pair_eV": {"r2SCAN": 0.32}}, {"sites_apart_Å": 4.56, "energy_above_the_nearest_pair_eV": {"r2SCAN": 0.36}}, {"sites_apart_Å": 4.56, "energy_above_the_nearest_pair_eV": {"r2SCAN": 0.37}}]}}, "stable_charges_in_HSE06": [2, 1, -1], "charge_transition_levels": [{"transition": "(+2/+1)", "above_valence_band_eV": {"HSE06": 0.55, "PBE0": 0.92, "r2SCAN": -0.13, "r2SCAN_in_the_large_cell": -0.12}, "below_conduction_band_in_HSE06_eV": 1.98}, {"transition": "(+1/-1)", "above_valence_band_eV": {"HSE06": 2.12, "PBE0": 2.5, "r2SCAN": 1.15, "r2SCAN_in_the_large_cell": 1.15}, "below_conduction_band_in_HSE06_eV": 0.41}], "levels_of_metastable_charges_between": [{"transition": "(+1/0)", "above_valence_band_eV": {"HSE06": 2.32, "r2SCAN": 1.35}, "below_conduction_band_in_HSE06_eV": 0.21}, {"transition": "(0/-1)", "above_valence_band_eV": {"HSE06": 1.92, "r2SCAN": 0.95}, "below_conduction_band_in_HSE06_eV": 0.61}], "parts_alone": {"N_O": {"stable_charges_in_HSE06": [3, 0, -1], "charge_transition_levels": [{"transition": "(+3/0)", "above_valence_band_eV": {"HSE06": 0.49, "PBE0": 0.86, "r2SCAN": -0.55, "r2SCAN_in_the_large_cell": -0.56}, "below_conduction_band_in_HSE06_eV": 2.04}, {"transition": "(0/-1)", "above_valence_band_eV": {"HSE06": 1.39, "PBE0": 1.76, "r2SCAN": 0.65, "r2SCAN_in_the_large_cell": 0.64}, "below_conduction_band_in_HSE06_eV": 1.14}], "levels_of_metastable_charges_between": [{"transition": "(+3/+2)", "above_valence_band_eV": {"HSE06": 0.79, "PBE0": 1.16}, "below_conduction_band_in_HSE06_eV": 1.74}, {"transition": "(+2/+1)", "above_valence_band_eV": {"HSE06": 0.33, "PBE0": 0.7}, "below_conduction_band_in_HSE06_eV": 2.2}, {"transition": "(+1/0)", "above_valence_band_eV": {"HSE06": 0.35, "PBE0": 0.72, "r2SCAN": -0.1, "r2SCAN_in_the_large_cell": -0.1}, "below_conduction_band_in_HSE06_eV": 2.18}]}, "v_O": {"stable_charges_in_HSE06": [2, 0], "charge_transition_levels": [{"transition": "(+2/0)", "above_valence_band_eV": {"HSE06": 1.63, "PBE0": 2.0, "r2SCAN": 0.67, "r2SCAN_in_the_large_cell": 0.66}, "below_conduction_band_in_HSE06_eV": 0.9}], "levels_of_metastable_charges_between": [{"transition": "(+2/+1)", "above_valence_band_eV": {"HSE06": 1.9, "PBE0": 2.27, "r2SCAN": 0.96, "r2SCAN_in_the_large_cell": 0.95}, "below_conduction_band_in_HSE06_eV": 0.63}, {"transition": "(+1/0)", "above_valence_band_eV": {"HSE06": 1.36, "PBE0": 1.73, "r2SCAN": 0.39, "r2SCAN_in_the_large_cell": 0.38}, "below_conduction_band_in_HSE06_eV": 1.17}]}}, "states": [{"method": "HSE06", "charge": 5, "stable_for_fermi_levels_eV": null, "net_spin_μB": 2, "structure": "One O lies between the sites, with 1 N at 1.24 Å and 1 Zn at 2.07 Å. One N lies 0.88 Å from a 4-fold site of O, with 1 O at 1.24 Å and 2 Zn at 2.15 to 2.16 Å. A 4-fold site of O is empty, 1.74 Å from the O and 2.49 Å from the N. A 4-fold site of O is empty, 1.76 Å from the O and 2.49 Å from the N. The two empty sites are 3.24 Å apart. Those two atoms are 1.24 Å apart. Of the host's other atoms, these have drawn together: Zn–O from 3.23 to 2.20 Å and Zn–O from 3.23 to 2.23 Å. Its largest moments, in μB, are 1.07 on N and 0.62 on O.", "energy_eV": {"HSE06": 751.655}, "of_which_Kumagai_Oba_correction_eV": 3.814}, {"method": "HSE06", "charge": 4, "stable_for_fermi_levels_eV": null, "net_spin_μB": 1, "structure": "One N lies between the sites, with 1 O at 1.37 Å and 2 Zn at 1.93 to 1.95 Å. A 4-fold site of O is empty, 2.33 Å from the N. A 4-fold site of O is empty, 1.54 Å from the N. The two empty sites are 3.24 Å apart. Of the host's other atoms, these have drawn apart: Zn–O from 1.98 to 3.00 Å. Its largest moments, in μB, are 0.74 on N and 0.18 on O.", "energy_eV": {"HSE06": 751.433}, "of_which_Kumagai_Oba_correction_eV": 2.425}, {"method": "HSE06", "charge": 3, "stable_for_fermi_levels_eV": null, "net_spin_μB": 2, "structure": "One N lies on a 4-fold site of O, with 3 Zn at 1.93 to 2.08 Å. A 4-fold site of O is empty, 3.06 Å from the N. Its largest moments, in μB, are 1.48 on N.", "energy_eV": {"HSE06": 751.443}, "of_which_Kumagai_Oba_correction_eV": 1.39}, {"method": "HSE06", "charge": 2, "stable_for_fermi_levels_eV": [0.0, 0.55], "net_spin_μB": 1, "structure": "One N lies on a 4-fold site of O, with 4 Zn at 1.88 to 2.07 Å. A 4-fold site of O is empty, 3.11 Å from the N. Its largest moments, in μB, are 0.69 on N.", "energy_eV": {"HSE06": 751.002}, "of_which_Kumagai_Oba_correction_eV": 0.605, "nearest_atoms": ["N 0.77 -0.45 1.27", "Zn 1.19 -0.69 -0.54", "Zn -0.80 0.47 1.96", "Zn 0.90 -2.36 2.02", "Zn 2.49 0.42 2.02", "Zn -2.76 -0.70 -0.50", "Zn -0.78 2.76 -0.48", "Zn -0.77 0.45 -3.80"], "next_state_found": {"method": "HSE06", "higher_by_eV": {"HSE06": 0.04}, "net_spin_μB": 1, "structure": "One N lies on a 4-fold site of O, with 4 Zn at 1.87 to 2.05 Å. A 4-fold site of O is empty, 3.23 Å from the N. Its largest moments, in μB, are 0.68 on N."}}, {"method": "HSE06", "charge": 1, "stable_for_fermi_levels_eV": [0.55, 2.12], "net_spin_μB": 0, "structure": "One N lies on a 4-fold site of O, with 4 Zn at 1.86 to 1.94 Å. A 4-fold site of O is empty, 3.17 Å from the N.", "energy_eV": {"HSE06": 751.548}, "of_which_Kumagai_Oba_correction_eV": 0.127, "nearest_atoms": ["N 0.79 -0.46 1.30", "Zn 1.14 -0.66 -0.52", "Zn -0.76 0.44 1.92", "Zn 0.81 -2.29 1.94", "Zn 2.38 0.44 1.94", "Zn -2.76 -0.69 -0.51", "Zn -0.79 2.74 -0.49", "Zn -0.78 0.45 -3.82"]}, {"method": "HSE06", "charge": 0, "stable_for_fermi_levels_eV": null, "net_spin_μB": 1, "structure": "One N lies on a 4-fold site of O, with 4 Zn at 1.87 to 1.96 Å. A 4-fold site of O is empty, 3.13 Å from the N. Its largest moments, in μB, are 0.18 on Zn, 0.18 on Zn and 0.14 on Zn.", "energy_eV": {"HSE06": 753.873}, "of_which_Kumagai_Oba_correction_eV": 0}, {"method": "HSE06", "charge": -1, "stable_for_fermi_levels_eV": [2.12, 2.53], "net_spin_μB": 0, "structure": "One N lies on a 4-fold site of O, with 4 Zn at 1.91 to 1.93 Å. A 4-fold site of O is empty, 3.13 Å from the N.", "energy_eV": {"HSE06": 755.795}, "of_which_Kumagai_Oba_correction_eV": 0.211, "nearest_atoms": ["N 0.79 0.46 -1.27", "Zn -0.81 -2.09 1.83", "Zn -2.22 0.35 1.83", "Zn 0.69 0.39 1.79", "Zn -0.76 -0.44 -0.61", "Zn 0.82 2.29 -0.71", "Zn 2.39 -0.43 -0.72", "Zn 0.81 0.46 -3.20"]}], "search": {"charges_tried": [-3, -2, -1, 0, 1, 2, 3, 4, 5], "r2SCAN_relaxations_in_the_small_cell": 451, "r2SCAN_relaxations_in_the_main_cell": 56, "HSE06_relaxations": 25}, "host_crystal": {"lattice": "relaxed in r²SCAN", "primitive_cell_Å": ["3.2351 0.0000 0.0000", "-1.6176 2.8017 0.0000", "0.0000 0.0000 5.2112"], "atoms_Å": ["Zn 0.0000 1.8678 5.2096", "Zn 1.6176 0.9339 2.6040", "O 0.0000 1.8678 1.9767", "O 1.6176 0.9339 4.5823"], "static_permittivity_in_r2SCAN_xx_yy_zz": [8.8, 8.8, 9.7], "supercells": {"small": {"atoms": 72, "nearest_image_Å": 10}, "main": {"atoms": 140, "nearest_image_Å": 12.4, "matrix": [[2, 4, -1], [1, -3, -1], [-4, -3, -1]], "k_point": [0.23, -0.23, 0.25]}, "large": {"atoms": 280, "nearest_image_Å": 16}}}, "notes_on_the_results": {"notes_with_values_in_HSE06_unless_they_name_another_method": ["N_O(+3) has more of the host's atoms off their sites than at -1, so its further carriers may be held by the rearranged host as much as by the defect."]}, "run_times": ["search of many r²SCAN relaxations, four at a time, in the small cell, 13 runs (71 to 72 atoms): 297 to 1,946 s each on 16 vCPUs (AMD EPYC).", "r²SCAN relaxation, in the main cell, 61 runs: 40 to 324 s each on 8 vCPUs (AMD EPYC).", "HSE06 band edges, in the primitive cell (4 atoms): 8 s on 32 vCPUs (AMD EPYC).", "r²SCAN band edges, in the primitive cell, 2 runs (4 atoms): 5 to 10 s each on 32 vCPUs (AMD EPYC).", "HSE06 relaxation, in the main cell, 26 runs: 5 to 21 s each on one H100.", "r²SCAN relaxation, in the large cell: 57 s on 32 vCPUs (AMD EPYC).", "r²SCAN relaxation, in the large cell, 3 runs: 5 to 9 s each on one H100.", "PBE0 relaxation, in the main cell, 4 runs: 5 to 9 s each on one H100.", "PBE0 band edges, in the primitive cell (4 atoms): 7 s on 32 vCPUs (AMD EPYC)."]}